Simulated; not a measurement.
{"formula": "TiGe2F8", "space_group": "C2/m", "property": "relaxed structure and formation energy", "method": {"name": "r²SCAN+U+rVV10 (U = 1.4 eV on Ti)", "program": "dft", "known_error": "On oxides and halides with a U in our tests, it missed measured formation enthalpies by 0.03 eV per atom and volumes by 2% on average; but in 131 F-rich crystals, r²SCAN+rVV10, mostly without a U, made every volume smaller than the measured one, by 6% on average. Its competing phases and elements may have used any of our builds. Put on one zero, their energies agreed within 0.13 meV per atom in nine of ten, but about one magnetic run in fifty ended in another state."}, "notes": ["A learned potential took the relaxation's first steps, and DFT finished it. No distortion of lower symmetry was looked for, except any that an order of spins or orbitals brings, so the crystal may be unstable against one.", "The hull is built from a list of measured and predicted phases of these elements, in the same method. Most of those were relaxed by a learned potential and then loosely by DFT, which in a few left the potential's cell as it was.", "The energies of the metals with a U, and of O₂, F₂ and Cl₂, each have a shift that is fitted to measured formation enthalpies.", "In our tests on fluorides of Cr and Co, the method favoured the metal's higher valence by about 0.2 eV per metal atom, which bears on the energy above the hull.", "A label such as F1 counts that element's sites, in the structure's order.", "The formation energy is relative to Ti's fitted energy, diamond Ge and F₂'s fitted energy.", "Our list of phases has no other structure of this formula, so none was compared.", "In our tests on five chlorides and bromides, the gap in r²SCAN with a U was up to 1.5 eV too narrow. We have tested no fluoride, whose gap may be several eV too narrow."], "caution": "Some of these results are doubtful; see the notes after them.", "structure": {"cell": {"a": 9.153, "b": 7.035, "c": 5.028, "beta": 105.05}, "sites": [["Ti", "2a", 0, 0, 0], ["Ge", "4i", 0.3533, 0, 0.7223], ["F", "4i", 0.1253, 0, 0.755], ["F", "4i", 0.3906, 0, 0.1005], ["F", "8j", 0.1218, 0.188, 0.2123]], "relaxed_in": "r²SCAN+U+rVV10 (U = 1.4 eV on Ti)", "before_relaxation": {"source": "a calculated one from the Alexandria database", "space_group": "C2/m", "cell": {"a": 9.662, "b": 7.177, "c": 5.147, "beta": 107.89}, "sites": [["Ti", "2a", 0, 0, 0], ["Ge", "4i", 0.3499, 0, 0.7356], ["F", "4i", 0.1263, 0, 0.7828], ["F", "4i", 0.4069, 0, 0.1268], ["F", "8j", 0.1167, 0.1876, 0.2243]]}}, "values": {"formation_energy_eV_per_atom": -2.809, "energy_above_hull_meV_per_atom": 31, "band_gap_eV": 2.92, "gap_is_direct": false, "least_direct_gap_eV": 2.98, "density_g_per_cm3": 3.67, "volume_Å3_per_atom": 14.21, "magnetic_order": "none", "dimensions_of_bonding": 2, "is_polar": false, "nearest_neighbours_Å": {"Ge–F": 1.84, "Ti–F": 1.87}, "neighbours": {"Ti": "6 F (4 at 1.87 and 2 at 1.89 Å) [TiF₆ octahedron]", "Ge": "5 F (1 at 1.84 and 4 at 2.13 to 2.28 Å)", "F1": "1 Ti at 1.89 Å and 1 Ge at 2.13 Å (Ti–F–Ge 145°)", "F2": "2 Ge at 1.84 and 2.28 Å (107° apart)", "F3": "1 Ti at 1.87 Å and 1 Ge at 2.22 Å (Ti–F–Ge 144°)"}, "shortest_distances_of_other_pairs_Å": {"Ge–Ge": 3.33, "Ti–Ge": 3.84}, "lowest_mixture_of_other_formulas": [{"formula": "Ge3F8", "space_group": "P2_1/c", "share_of_atoms": 0.625, "formation_energy_eV_per_atom": -2.404, "structure_is_from": "the Materials Project"}, {"formula": "TiF3", "space_group": "C2/c", "share_of_atoms": 0.364, "formation_energy_eV_per_atom": -3.678, "structure_is_from": "the Materials Project"}, {"formula": "Ge", "share_of_atoms": 0.011}], "energy_above_that_mixture_meV_per_atom": 31}, "notes_on_the_results": {"notes": ["In a separate calculation of its elastic constants at 0 K, a strain lowered the structure's energy, so it came out mechanically unstable. These values are for it undistorted.", "Through its 6 F, Ti shares corners with 6 Ge. Through its 5 F, Ge shares an edge with 1 Ge, and corners with 3 Ti.", "The strongest bonds, judged by their lengths, form layers, and the shortest contact between those is F–F at 2.96 Å.", "The relaxed crystal is itself among the listed phases, one from Alexandria.", "No moments survive from a start with parallel spins.", "Occupations of the d shells' natural orbitals, out of 1 for each spin, with U = 1.4 eV on Ti: Ti, 0.26 × 2, 0.15 × 3 in both spins.", "The band gap is indirect, from the zone-boundary point k = (1, 0, −0.5) to the zone-boundary point k = (0.5, 0.5, −0.5). The least direct gap lies at the zone-boundary point k = (1, 0, −0.5). Here k is in the reciprocal axes of the conventional cell."]}, "run_times": {"relaxation_and_ground_state": ["The learned potential PET-MAD, first guess at the structure, which DFT may not use (11 atoms): 13 s on 4 vCPUs (AMD EPYC).", "r²SCAN+U+rVV10 single point (11 atoms, 60 k-points, spin-polarised): 13 s on 4 vCPUs (AMD EPYC).", "r²SCAN+U+rVV10 relaxation, 2 runs (11 atoms): 9 s (256 k-points, 2 steps) and 13 s (60 k-points, 9 steps) on 16 vCPUs (AMD EPYC).", "r²SCAN+U+rVV10 single point with band energies, 2 runs (11 atoms, 256 k-points): 9 s (bands at 117 k-points) and 10 s (bands at 46 k-points) on 16 vCPUs (AMD EPYC).", "Together these used 13 vCPU-minutes."]}}